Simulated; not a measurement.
{"step": "CH2OH* → CH2* + OH*", "face": "Co(0001)", "about": "Part of a network of reactions for the thermal atomic layer deposition of Co on itself. The slab was cut from the crystal at rev-vdW-DF2's lattice (a = 2.478, c = 4.003 Å), and is 6.0 Å thick, with its lowest 50% of atoms held. It's a magnet in rev-vdW-DF2, with up to 1.7 μB on an atom, and the learned potentials that proposed its structures take no spin. In rev-vdW-DF2's tests of this slab with Cl, CO and an adatom, a finer k-mesh than the energies' moved an energy of adsorption by up to 0.02 eV (1.2%), a wider cell (where the site was the same) by 0.01 eV (0.7%), and more held layers by 0.02 eV (0.9%), where the percentages are of those energies' mean size. r²SCAN+rVV10 makes the clean slab a stronger magnet than rev-vdW-DF2 does (1.80 μB an atom against 1.67), and can stand apart on it: counted from CH₄ and H₂, it puts a C atom 0.67 eV higher, against at most 0.13 on the pure metals without spin.", "method": "Plane-wave PAW DFT in our DFT code. rev-vdW-DF2 made the structures and vibrations, from starts that learned potentials proposed, and r²SCAN+rVV10, optB88-vdW and RPBE are single points on those structures. optB88-vdW is close kin to rev-vdW-DF2, so their agreement shows little, and RPBE has no dispersion, so it binds large fragments too weakly. A star marks what is adsorbed. Each fragment is alone in its cell on a clean face, where a film that grows is crowded and rough. Energies are electronic, with no zero-point energy unless they say so. The slab is Co64, with its lowest 32 atoms held, in a cell of 0.85 nm² by 22.5 Å, with a dipole correction. Its k-mesh is 2×2 shifted for structures and 3×3 shifted for energies, which are extrapolated from a Gaussian smearing of 0.2 eV. Each energy had a search for lower electronic states. rev-vdW-DF2's also tested for a magnet, and the other methods have spin only where it found one. Wavenumbers are with the slab held still, so by the reduced mass the stretch of a bond to one of its atoms is too low, by up to about half where that atom is much the lighter. Reactants and products are each at their lowest found, and apart, from runs that aren't among those timed here. Atoms count as bonded within 1.22 times the sum of their covalent radii plus 0.1 Å, and hollows of different stacking aren't told apart.", "search": "The learned potential PET-MAD began 18 scans and 40 guesses with the bonds half made, and refined the lowest, which it also tried at 24 other places. Another learned potential climbed from 32 copies of the lowest tops. DFT tried 4 of the lowest paths, and a lower one may exist. Moves between sites and conformers are taken to be faster than the step. One calculator jumped between all these structures, which is the likely cause of any warning on its trajectory's energy.", "known_errors": ["Against 15 barriers of small molecules on Ru, Rh, Ir and NiAl, derived from measurements (three are those of functionals that match molecular beams, one of them RPBE), the mean absolute error was 0.41 eV (46% of the mean size) in rev-vdW-DF2, 0.50 (55%) in r²SCAN+rVV10, 0.35 (39%) in optB88-vdW and 0.16 (18%) in RPBE. On average rev-vdW-DF2 put the 7 from the gas 0.56 eV (77%) too low, the 5 splittings on the surface 0.29 eV (31%) too low and the 3 recombinations 0.28 eV (22%) too high. In rev-vdW-DF2, 29 differences between them of over 0.2 eV (0.87 on average) were 58% off, and 86% had the right sign. So rev-vdW-DF2 missed our pass mark (0.2 eV and 25%, with differences under 50% off and 85% right in sign). RPBE met it. Trends between faces are barely tested. No measured case had a halogen, a precursor or a large ligand, or was on Mo or a silicide.", "A random 162 steps were searched again on PET-MAD alone, about three times as hard and from another seed. In rev-vdW-DF2 its top was over 0.1 eV lower (about 14% of a typical barrier) in 24, and that much higher in 11. Only 10 of the lower ones were converged saddles that lead to the products, and those were at most 0.5 eV lower.", "As a test of the program alone, VASP made r²SCAN+rVV10 single points on the same structures for 1099 steps of smaller fragments without spin. Its barriers differed from our DFT code's by a mean 0.004 eV (0.6% of their mean size), and by at most 0.03."], "outcome": "The top is a saddle that was converged on DFT's forces, with a negative curvature along its mode. DFT relaxations from its two sides gave the structures before and after it. Those could stop at 0.05 eV/Å, so either may be a shelf and no true minimum.", "top_above_the_reactants_eV": {"rev-vdW-DF2": 0.52, "r²SCAN+rVV10": 0.61, "optB88-vdW": 0.52, "RPBE": 0.58, "range": "0.09 eV, 16% of their mean size (0.09 eV without RPBE)"}, "reaction_energy_eV": {"rev-vdW-DF2": -0.91, "r²SCAN+rVV10": -0.97, "optB88-vdW": -0.9, "RPBE": -0.72, "range": "0.25 eV, 29% of their mean size (0.07 eV without RPBE)", "signs": "agree"}, "rates": {"about": "By transition-state theory, at kT/h over the highest in free energy of the top and the two sides, with no tunnelling, diffusion or count of equivalent paths. Where two fragments meet, a constant is per site, and is to be multiplied by both coverages. The adsorbate's atoms vibrate harmonically on a rigid slab, with imaginary modes and those under 50 cm⁻¹ raised to that, which understates the entropy of what is loosely bound.", "°C": [200, 300, 400], "forward": {"rev-vdW-DF2_zero_point_change_to_the_top_eV": -0.09, "rev-vdW-DF2_prefactor_over_the_top_at_300_°C_per_s": "9.1e+12", "log10_rate_constant_per_s": {"rev-vdW-DF2": [8.3, 9.2, 9.8], "r²SCAN+rVV10": [7.4, 8.5, 9.2], "optB88-vdW": [8.3, 9.2, 9.8], "RPBE": [7.7, 8.7, 9.4], "range": [0.9, 0.7, 0.6], "range_without_RPBE": [0.9, 0.7, 0.6]}}, "backward": {"rev-vdW-DF2_zero_point_change_to_the_top_eV": 0.02, "rev-vdW-DF2_prefactor_over_the_top_at_300_°C_per_s": "1.6e+13", "log10_rate_constant_per_s": {"rev-vdW-DF2": [-2.3, 0.5, 2.4], "r²SCAN+rVV10": [-3.8, -0.8, 1.3], "optB88-vdW": [-2.2, 0.5, 2.4], "RPBE": [-0.8, 1.6, 3.4], "range": [3.0, 2.4, 2.1], "range_without_RPBE": [1.6, 1.3, 1.1]}}}, "in_rev-vdW-DF2": {"apart": {"CH2OH*": "C to 2 Co; O to 1 Co", "CH2*": "C to 3 Co; H to 1 Co", "OH*": "O to 3 Co"}, "along_the_path": {"before": {"eV_against_the_top_on_the_structures_mesh": -0.52, "parting_C1–O4_Å": 1.47, "bonded": "C to 2 Co; O to 1 Co"}, "top": {"eV_against_the_top_on_the_structures_mesh": 0.0, "parting_C1–O4_Å": 1.95, "bonded": "C to 3 Co; O to 1 Co"}, "after": {"eV_against_the_top_on_the_structures_mesh": -1.31, "parting_C1–O4_Å": 3.06, "bonded": "C to 3 Co; H to 1 Co; O to 3 Co"}}, "at_the_top": {"bonds_to_the_slab_Å": {"C1–Co(s)": [1.98, 1.99, 2.09], "O4–Co(s)": [1.96]}, "own_bonds_Å": {"C1–H2": 1.1, "C1–H3": 1.13, "O4–H5": 0.98}, "bader_charge_e": -0.61, "bader_charges_e": {"C1": -0.35, "H2": 0.09, "H3": 0.07, "O4": -0.94, "H5": 0.53}, "work_function_eV": {"clean": 5.21, "with_it": 4.71}, "d_band_centre_of_the_bonded_atoms_when_clean_eV": -1.39, "moment_of_the_cell_μB": {"clean": 106.89, "with_it": 105.91}, "largest_move_of_a_slab_atom_Å": 0.13, "wavenumbers_cm-1": "329i 86 162 289 376 397 404 582 718 803 921 1278 2664 2946 3575", "structure_Å": "C1 0.00 0.00 1.47; H2 -0.77 0.20 2.24; H3 0.99 0.30 1.92; O4 0.31 -1.83 2.04; H5 -0.52 -2.15 2.44; Co(s) -0.03 -1.60 0.13; Co(s) -1.27 0.57 0.04; Co(s) 1.23 0.59 0.04"}}, "run_times": ["a search for a fragment's poses with the learned potential PET-MAD (69 atoms): 240 s on 16 vCPUs (Intel Xeon).", "a search for a step's saddles with the learned potential PET-MAD (69 atoms): 750 s on 16 vCPUs (AMD EPYC).", "rev-vdW-DF2 search for a saddle and its ends in our DFT code, with the learned potential PET-MAD choosing the steps, 2 runs (69 atoms): 1,683 to 2,710 s each on 16 vCPUs (Intel Xeon).", "rev-vdW-DF2 relaxation of a slab in our DFT code (64 atoms): 82 s on 16 vCPUs (Intel Xeon).", "rev-vdW-DF2 single point on a slab in our DFT code, with a search for lower electronic states, 3 runs (64 to 69 atoms): 138 to 294 s each on 16 vCPUs (AMD EPYC, Intel Xeon).", "r²SCAN+rVV10 single point on a slab in our DFT code, with a search for lower electronic states, 2 runs (64 to 69 atoms): 241 to 389 s each on 16 vCPUs (AMD EPYC, Intel Xeon).", "optB88-vdW single point on a slab in our DFT code, with a search for lower electronic states, 2 runs (64 to 69 atoms): 172 to 277 s each on 16 vCPUs (AMD EPYC, Intel Xeon).", "RPBE single point on a slab in our DFT code, with a search for lower electronic states, 2 runs (64 to 69 atoms): 124 to 175 s each on 16 vCPUs (AMD EPYC, Intel Xeon).", "searches for saddles and their ends with a learned potential, and not DFT (69 atoms): 18 s on one shared H100.", "rev-vdW-DF2 force constants of an adsorbate by finite differences in our DFT code (69 atoms): 675 s on 16 vCPUs (AMD EPYC)."]}